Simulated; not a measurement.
{"formula": "C6H7ClINO4", "space_group": "P-1", "property": "effective masses", "method": {"name": "r²SCAN+rVV10 without spin–orbit coupling or phonons, as the bare bands' conductivity masses, averaged over each edge's carriers at 300 K", "program": "The DFT code and BoltzTraP2 26.3.1"}, "notes": ["A carrier's mass is the harmonic mean over directions.", "The distance to the next band is the least at one k-point, among the states within 0.1 eV of the edge.", "A density-of-states mass gives the effective density of states at 300 K, and can lie under the conductivity mass where a band isn't parabolic.", "Spin–orbit coupling on its heavy atoms can change the masses markedly.", "Values are capped at 50 mₑ. A heavier mass is only rough, and the interpolation's noise can make it far too light.", "Coordinates of k are in the reciprocal axes of the conventional cell.", "The remaining notes are on the crystal's structure and ground state.", "In a crystal of molecules, the gap in r²SCAN+rVV10 was typically 35 to 45% narrower than by G₀W₀ in our tests.", "With spin–orbit coupling a gap in r²SCAN+rVV10 is usually too narrow, so it needn't be nearer the real one than the gap without."], "caution": "Some of these results are doubtful; see the notes after them.", "structure": {"cell": {"a": 4.871, "b": 7.182, "c": 13.377, "alpha": 87.95, "beta": 87.64, "gamma": 74.18}, "sites": [["C", "2i", 0.0201, 0.2565, 0.2025], ["C", "2i", 0.0385, 0.873, 0.7265], ["C", "2i", 0.0563, 0.1295, 0.3698], ["C", "2i", 0.1701, 0.3877, 0.2241], ["C", "2i", 0.206, 0.2606, 0.3927], ["C", "2i", 0.2651, 0.3896, 0.3205], ["H", "2i", 0.0107, 0.0283, 0.4254], ["H", "2i", 0.0893, 0.2401, 0.0486], ["H", "2i", 0.1553, 0.9751, 0.745], ["H", "2i", 0.1666, 0.8577, 0.9079], ["H", "2i", 0.223, 0.6168, 0.9184], ["H", "2i", 0.2073, 0.4908, 0.1676], ["H", "2i", 0.3805, 0.4924, 0.3384], ["O", "2i", 0.2016, 0.8259, 0.0951], ["O", "2i", 0.3289, 0.3381, 0.9585], ["O", "2i", 0.4294, 0.0214, 0.8937], ["O", "2i", 0.4395, 0.289, 0.7859], ["N", "2i", 0.0774, 0.7456, 0.8994], ["I", "2i", 0.3306, 0.2677, 0.5403], ["Cl", "2i", 0.5002, 0.204, 0.884]], "relaxed_in": "r²SCAN+rVV10", "starting_structure": "a measured one from the Crystallography Open Database"}, "values": {"electron_mass_mₑ": 4.4, "electron_masses_by_direction_mₑ": {"at 13° from the normal to the bc plane": 2.4, "at 19° from [11−1]": 6.9, "at 10° from [011]": 8.4}, "electron_density_of_states_mass_mₑ": 3.9, "effective_density_of_conduction_states_at_300_K_per_cm3": 1.9e+20, "conduction_bottom_at": "zone-boundary point k = (0, 0.5, 0)", "distance_to_the_next_conduction_band_eV": 0.05, "hole_mass_mₑ": 5.7, "hole_masses_by_direction_mₑ": {"at 19° from the normal to the ac plane": 2.7, "at 19° from a": 6.5, "normal to the ab plane": "over 50"}, "hole_density_of_states_mass_mₑ": 9.0, "effective_density_of_valence_states_at_300_K_per_cm3": 6.8e+20, "valence_top_at": "near k = (0.13, 0.14, 0.19)", "distance_to_the_next_valence_band_eV": 0.01}, "ground_state": {"method": "r²SCAN+rVV10", "program": "dft", "energy_above_hull_meV_per_atom": 599, "magnetic_order": "none"}, "notes_on_the_results": {"notes": ["Holes, whose edge lies at a point near k = (0.13, 0.14, 0.19): 2.70 mₑ at 19° from the normal to the ac plane, 6.47 at 19° from a and 370 normal to the ab plane, with a harmonic mean of 5.69. Their density-of-states mass, with all bands and valleys, is 9.02 mₑ. At the edge's own wavevector, the next band lies 0.16 eV lower. Among the states within 0.1 eV of the edge, that vertical distance falls to about 0.01 eV.", "HSE06 puts the valence top at zone-boundary point k = (0.5, 0, 0), so the holes' masses may differ from these.", "The remaining notes are on the crystal's structure and ground state.", "Its volume ends 6% smaller than in the measured structure from which it began. The calculation leaves out thermal and zero-point expansion."], "on_the_method": {"known_error": "We have no test on crystals of molecules or on bands as narrow as its electrons' and holes', whose masses depend strongly on the functional, and whose real carriers often hop as small polarons."}}, "run_times": {"this_property": ["r²SCAN+rVV10 single point with band energies, 6 runs (40 atoms, 24 k-points): from 12 s (bands at 1 k-point) to 57 s (bands at 286 k-points) on 16 vCPUs (Intel Xeon), summing to 3.5 min.", "BoltzTraP2, band interpolation and Boltzmann transport (40 atoms, 8 bands, 584 irreducible k-points): 9 s on 4 vCPUs (AMD EPYC).", "Together these used 57 vCPU-minutes."]}}